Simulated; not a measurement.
{"step": "BH2OC(CH3)(CHC(CH3)(O))* → BHOC(CH3)(CHC(CH3)(O))* + H*", "face": "Ir(111)", "about": "Part of a network of reactions for the thermal atomic layer deposition of Ir on itself. The slab was cut from the crystal at rev-vdW-DF2's lattice (a = 3.859 Å), and is 11.1 Å thick, with its lowest 67% of atoms held. In rev-vdW-DF2's tests of this slab with Cl, CO and an adatom, a finer k-mesh than the energies' moved an energy of adsorption by up to 0.02 eV (1.0%), a wider cell (where the site was the same) by 0.05 eV (2.3%), and more held layers by 0.06 eV (2.9%), where the percentages are of those energies' mean size.", "method": "Plane-wave PAW DFT in our DFT code. rev-vdW-DF2 made the structures and vibrations, from starts that learned potentials proposed, and r²SCAN+rVV10, optB88-vdW and RPBE are single points on those structures. optB88-vdW is close kin to rev-vdW-DF2, so their agreement shows little, and RPBE has no dispersion, so it binds large fragments too weakly. A star marks what is adsorbed. Each fragment is alone in its cell on a clean face, where a film that grows is crowded and rough. Energies are electronic, with no zero-point energy unless they say so. The slab is Ir96, with its lowest 64 atoms held, in a cell of 1.03 nm² by 27.5 Å, with a dipole correction. Its k-mesh is 2×2 shifted for structures and 3×3 shifted for energies, which are extrapolated from a Gaussian smearing of 0.2 eV. Each energy had a search for lower electronic states. rev-vdW-DF2's also tested for a magnet, and the other methods have spin only where it found one. Wavenumbers are with the slab held still, so by the reduced mass the stretch of a bond to one of its atoms is too low, by up to about half where that atom is much the lighter. Reactants and products are each at their lowest found, and apart, from runs that aren't among those timed here. Free molecules and solids were relaxed in rev-vdW-DF2 too, in cells and meshes of their own, and each method has one cutoff for them and the slab. Atoms count as bonded within 1.22 times the sum of their covalent radii plus 0.1 Å, and hollows of different stacking aren't told apart.", "search": "The learned potential PET-MAD began 18 scans and 40 guesses with the bonds half made, and refined the lowest. A second search began from a low pose of BH2OC(CH3)(CHC(CH3)(O))* that DFT had relaxed, and DFT also tried pulling that apart. DFT tried 1 of the lowest paths, and a lower one may exist. Moves between sites and conformers are taken to be faster than the step. One calculator jumped between all these structures, which is the likely cause of any warning on its trajectory's energy.", "known_errors": ["Against 15 barriers of small molecules on Ru, Rh, Ir and NiAl, derived from measurements (three are those of functionals that match molecular beams, one of them RPBE), the mean absolute error was 0.41 eV (46% of the mean size) in rev-vdW-DF2, 0.50 (55%) in r²SCAN+rVV10, 0.35 (39%) in optB88-vdW and 0.16 (18%) in RPBE. On average rev-vdW-DF2 put the 7 from the gas 0.56 eV (77%) too low, the 5 splittings on the surface 0.29 eV (31%) too low and the 3 recombinations 0.28 eV (22%) too high. In rev-vdW-DF2, 29 differences between them of over 0.2 eV (0.87 on average) were 58% off, and 86% had the right sign. So rev-vdW-DF2 missed our pass mark (0.2 eV and 25%, with differences under 50% off and 85% right in sign). RPBE met it. Trends between faces are barely tested. No measured case had a halogen, a precursor or a large ligand, or was on Mo or a silicide.", "A random 162 steps were searched again on PET-MAD alone, about three times as hard and from another seed. In rev-vdW-DF2 its top was over 0.1 eV lower (about 14% of a typical barrier) in 24, and that much higher in 11. Only 10 of the lower ones were converged saddles that lead to the products, and those were at most 0.5 eV lower.", "As a test of the program alone, VASP made r²SCAN+rVV10 single points on the same structures for 1099 steps of smaller fragments without spin. Its barriers differed from our DFT code's by a mean 0.004 eV (0.6% of their mean size), and by at most 0.03."], "outcome": "The top is a saddle that was converged on DFT's forces, with a negative curvature along its mode. DFT relaxations from its two sides gave the structures before and after it. Those could stop at 0.05 eV/Å, so either may be a shelf and no true minimum. The B–H distance is already 1.60 Å in the minimum before this saddle, which is past what counts as a bond. ", "top_above_the_reactants_eV": {"r²SCAN+rVV10": 0.46, "optB88-vdW": 0.29, "RPBE": 0.24}, "top_above_the_free_molecule_eV": {"r²SCAN+rVV10": -2.24, "optB88-vdW": -1.6, "RPBE": 0.15, "signs": "differ, but only by RPBE's"}, "reaction_energy_eV": {"rev-vdW-DF2": -0.06, "r²SCAN+rVV10": 0.02, "optB88-vdW": -0.19, "RPBE": -0.12, "range": "0.21 eV, of values near zero (0.21 eV without RPBE)", "signs": "too near zero to tell"}, "rates": {"about": "By transition-state theory, at kT/h over the highest in free energy of the top and the two sides, with no tunnelling, diffusion or count of equivalent paths. Where two fragments meet, a constant is per site, and is to be multiplied by both coverages. The adsorbate's atoms vibrate harmonically on a rigid slab, with imaginary modes and those under 50 cm⁻¹ raised to that, which understates the entropy of what is loosely bound.", "°C": [200, 300, 400], "forward": {"rev-vdW-DF2_zero_point_change_to_the_top_eV": -0.04, "rev-vdW-DF2_prefactor_over_the_top_at_300_°C_per_s": "5.5e+12", "log10_rate_constant_per_s": {"rev-vdW-DF2": [9.6, 10.2, 10.6], "r²SCAN+rVV10": [8.1, 9.0, 9.6], "optB88-vdW": [10.0, 10.5, 10.9], "RPBE": [10.5, 11.0, 11.3], "range": [2.4, 2.0, 1.7], "range_without_RPBE": [1.9, 1.5, 1.3]}}, "backward": {"rev-vdW-DF2_zero_point_change_to_the_top_eV": -0.05, "rev-vdW-DF2_prefactor_over_the_top_at_300_°C_per_s": "3.4e+12", "log10_rate_constant_per_s": {"rev-vdW-DF2": [8.8, 9.5, 10.0], "r²SCAN+rVV10": [8.3, 9.0, 9.6], "optB88-vdW": [7.9, 8.8, 9.3], "RPBE": [9.2, 9.8, 10.2], "range": [1.3, 1.0, 0.9], "range_without_RPBE": [0.9, 0.7, 0.7]}}, "from_the_gas": {"about": "Of an ideal gas that is trapped at every collision, and then either leaves or takes this step, on 15 sites a nm².", "collisions_per_site_and_s_at_10_Pa": [7600.0, 6900.0, 6400.0], "log10_chance_per_collision": {"rev-vdW-DF2": [0.0, 0.0, 0.0], "r²SCAN+rVV10": [0.0, 0.0, 0.0], "optB88-vdW": [0.0, 0.0, 0.0], "RPBE": [-6.7, -6.6, -6.4], "range": [6.7, 6.6, 6.4], "range_without_RPBE": [0.0, 0.0, 0.0]}}}, "in_rev-vdW-DF2": {"apart": {"BH2OC(CH3)(CHC(CH3)(O))*": "B to 3 Ir; H to 1 Ir; O to 1 Ir (×2); C to 1 Ir (×2)", "BHOC(CH3)(CHC(CH3)(O))*": "B to 1 Ir; C to 1 Ir (×2); O to 1 Ir", "H*": "H to 1 Ir"}, "along_the_path": {"before": {"eV_against_the_top_on_the_structures_mesh": -0.03, "parting_B1–H2_Å": 1.6, "bonded": "B to 2 Ir; H to 1 Ir; C to 1 Ir (×2); O to 1 Ir"}, "top": {"eV_against_the_top_on_the_structures_mesh": 0.0, "parting_B1–H2_Å": 2.05, "bonded": "B to 2 Ir; H to 1 Ir; C to 1 Ir (×2); O to 1 Ir"}, "after": {"eV_against_the_top_on_the_structures_mesh": -0.06, "parting_B1–H2_Å": 2.4, "bonded": "B to 2 Ir; H to 2 Ir; C to 1 Ir (×2); O to 1 Ir"}}, "at_the_top": {"bonds_to_the_slab_Å": {"B1–Ir(s)": [2.21, 2.27], "H2–Ir(s)": [1.62], "C5–Ir(s)": [2.17], "C10–Ir(s)": [2.09], "O17–Ir(s)": [2.16]}, "own_bonds_Å": {"B1–H3": 1.22, "B1–O4": 1.39, "O4–C5": 1.42, "C5–C6": 1.52, "C5–C10": 1.56, "C10–C12": 1.5, "C12–C13": 1.5, "C12–O17": 1.25}, "bader_charge_e": -0.13, "bader_charges_e": {"B1": 1.43, "O4": -1.29, "C5": 0.4, "C6": 0.03, "C10": -0.13, "C12": 0.85, "C13": 0.0, "O17": -1.06}, "work_function_eV": {"clean": 5.75, "with_it": 4.68}, "d_band_centre_of_the_bonded_atoms_when_clean_eV": -2.13, "largest_move_of_a_slab_atom_Å": 0.15, "wavenumbers_cm-1": "323i 76 110 112 123 188 196 215 236 241 276 290 343 356 427 446 511 540 562 623 644 706 743 823 886 932 971 982 987 1031 1073 1087 1123 1167 1233 1330 1343 1399 1407 1415 1427 1512 1987 2372 2882 2907 2944 2981 3005 3022 3060", "structure_Å": "B1 0.00 0.00 1.85; H2 1.85 -0.76 1.42; H3 -0.25 -1.03 2.45; O4 0.24 1.08 2.70; C5 0.77 2.29 2.19; C6 0.25 3.42 3.08; H7 0.55 3.21 4.12; H8 -0.84 3.47 3.03; H9 0.67 4.39 2.77; C10 2.33 2.27 2.07; H11 2.70 3.21 2.54; C12 3.09 1.18 2.76; C13 2.91 1.00 4.24; H14 3.67 0.33 4.65; H15 2.93 1.98 4.75; H16 1.90 0.58 4.40; O17 3.92 0.42 2.20; Ir(s) 1.41 0.02 0.07; Ir(s) -1.31 0.11 0.07; Ir(s) 0.10 2.50 0.14; Ir(s) 2.79 2.49 0.04; Ir(s) 4.16 0.14 0.08"}}, "notes": ["No barrier was sought between the gas and its adsorbed state."], "run_times": ["a search for a fragment's poses with the learned potential PET-MAD (113 atoms): 1,072 s on 16 vCPUs (AMD EPYC).", "a search for a step's saddles with the learned potential PET-MAD, 2 runs (113 atoms): 2,038 to 2,088 s each on 16 vCPUs (AMD EPYC, Intel Xeon).", "rev-vdW-DF2 search for a saddle and its ends in our DFT code, with the learned potential PET-MAD choosing the steps, 4 runs (113 atoms): 218 to 2,954 s each on 16 vCPUs (AMD EPYC, Intel Xeon).", "rev-vdW-DF2 relaxation of a slab in our DFT code (96 atoms): 58 s on 16 vCPUs (AMD EPYC).", "rev-vdW-DF2 single point on a slab in our DFT code, with a search for lower electronic states, 3 runs (96 to 113 atoms): 30 to 571 s each on 16 vCPUs (AMD EPYC).", "r²SCAN+rVV10 single point on a slab in our DFT code, with a search for lower electronic states, 2 runs (96 to 113 atoms): 206 to 244 s each on 16 vCPUs (AMD EPYC).", "optB88-vdW single point on a slab in our DFT code, with a search for lower electronic states, 2 runs (96 to 113 atoms): 52 to 82 s each on 16 vCPUs (AMD EPYC).", "RPBE single point on a slab in our DFT code, with a search for lower electronic states, 2 runs (96 to 113 atoms): 39 to 301 s each on 16 vCPUs (AMD EPYC, Intel Xeon).", "rev-vdW-DF2 force constants of an adsorbate by finite differences in our DFT code, 3 runs (113 atoms): 1,447 to 2,729 s each on 16 vCPUs (Intel Xeon)."]}